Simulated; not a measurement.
{"formula": "Hf4C3", "space_group": "R-3m", "property": "relaxed structure and formation energy", "method": {"name": "r²SCAN", "program": "dft", "known_error": "On alloys and other crystals with few anions or none in our tests, it missed measured formation enthalpies by 0.05 eV per atom and volumes by 1.5% on average. Its competing phases and elements may have used any of our builds. Put on one zero, their energies agreed within 0.13 meV per atom in nine of ten, but about one magnetic run in fifty ended in another state."}, "notes": ["A learned potential took the relaxation's first steps, and DFT finished it. No distortion of lower symmetry was looked for, except any that an order of spins or orbitals brings, so the crystal may be unstable against one.", "The values with spin–orbit coupling rest on a further run, with no atom moved. All the others leave it out.", "The hull is built from a list of measured and predicted phases of these elements, in the same method. Most of those were relaxed by a learned potential and then loosely by DFT, which in a few left the potential's cell as it was.", "In our tests the cohesive energies of 22 transition metals missed by 0.4 eV per atom on average, and a compound carries its elements' errors in proportion.", "The states at the Fermi level are averaged over about 0.1 eV.", "A label such as Hf1 counts that element's sites, in the structure's order.", "The formation energy is relative to hcp Hf and graphite.", "Our list of phases has no other structure of this formula, so none was compared."], "values": {"formation_energy_eV_per_atom": -0.951, "energy_above_hull_meV_per_atom": 36, "cohesive_energy_eV_per_atom": 7.85, "band_gap_eV": 0.0, "states_at_fermi_level_per_eV_per_atom": 0.37, "unenhanced_sommerfeld_coefficient_mJ_per_K2_per_mol_of_atoms": 0.87, "density_g_per_cm3": 12.51, "volume_Å3_per_atom": 14.22, "magnetic_order": "none", "formation_energy_with_spin_orbit_eV_per_atom": -0.953, "band_gap_with_spin_orbit_eV": 0.0, "states_at_fermi_level_with_spin_orbit_per_eV_per_atom": 0.38, "dimensions_of_bonding": 3, "is_polar": false, "nearest_neighbours_Å": {"Hf–C": 2.24}, "neighbours": {"Hf1": "3 C at 2.24 Å and 12 Hf (3 at 3.23, 6 at 3.29 and 3 at 3.39 Å)", "Hf2": "6 C (3 at 2.30 and 3 at 2.38 Å) and 12 Hf (3 at 3.22, 3 at 3.23 and 6 at 3.29 Å) [HfC₆ octahedron]", "C1": "6 Hf at 2.30 Å", "C2": "6 Hf (3 at 2.24 and 3 at 2.38 Å)"}, "lowest_mixture_of_other_formulas": [{"formula": "Hf6C5", "space_group": "C2/m", "share_of_atoms": 0.524, "formation_energy_eV_per_atom": -1.04, "structure_is_from": "Alexandria"}, {"formula": "Hf3C2", "space_group": "Fddd", "share_of_atoms": 0.476, "formation_energy_eV_per_atom": -0.929, "structure_is_from": "Alexandria"}], "energy_above_that_mixture_meV_per_atom": 36}, "structure": {"cell": {"a": 3.29, "c": 31.862}, "sites": [["Hf", "6c", 0, 0, 0.1226], ["Hf", "6c", 0, 0, 0.2926], ["C", "3a", 0, 0, 0], ["C", "6c", 0, 0, 0.4189]], "relaxed_in": "r²SCAN", "before_relaxation": {"source": "a calculated one from the Open Quantum Materials Database", "space_group": "R-3m", "cell": {"a": 3.295, "c": 31.884}, "sites": [["Hf", "6c", 0, 0, 0.1224], ["Hf", "6c", 0, 0, 0.2927], ["C", "3a", 0, 0, 0], ["C", "6c", 0, 0, 0.419]]}}, "notes_on_the_results": {"notes": ["Through its 3 C, Hf1 shares edges with 3 Hf, and corners with 9 Hf (Hf–C–Hf 95 to 175°). Through its 6 C, Hf2 shares edges with 12 Hf, and corners with 6 Hf (Hf–C–Hf 175 to 180°).", "The relaxed crystal is itself among the listed phases, one from OQMD.", "No lower state came from starting with parallel or opposed spins."]}, "run_times": {"relaxation_and_ground_state": ["The learned potential PET-MAD, first guess at the structure, which DFT may not use (7 atoms): 13 s on 4 vCPUs (AMD EPYC).", "r²SCAN single point, 9 runs: from 7 s (7 atoms, 432 k-points, light settings) to 22 s (7 atoms, 432 k-points, spin-polarised, light settings) on 4 vCPUs (AMD EPYC), summing to 1.9 min.", "r²SCAN single point, 2 runs (14 atoms, 196 k-points, spin-polarised, light settings): 16 to 21 s each on 16 vCPUs (AMD EPYC).", "r²SCAN relaxation (7 atoms, 432 k-points, 5 steps): 13 s on 4 vCPUs (AMD EPYC).", "r²SCAN single point with band energies (7 atoms, 432 k-points, bands at 208 k-points): 16 s on 4 vCPUs (AMD EPYC).", "r²SCAN single point with density of states (7 atoms, 196 k-points, 1,568-point k-mesh for the density of states): 10 s on 4 vCPUs (AMD EPYC).", "r²SCAN+SOC single point with density of states (7 atoms, 196 k-points, 1,568-point k-mesh for the density of states): 10 s on 16 vCPUs (AMD EPYC).", "Together these used 24 vCPU-minutes."]}}